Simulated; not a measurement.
{"formula": "Cu2CdSnSe2S2", "space_group": "C2", "property": "self-trapping of a carrier as a small polaron", "of": {"carrier": "electron"}, "method": {"name": "r²SCAN supercell at one k-point, searched from several distortions in PBEsol, with the carrier's self-interaction avoided by taking its energy from an orbital of the distorted, neutral cell and its forces from a run with a twentieth of it, and corrected for the cell's size", "program": "VASP 6.6.1, with our DFT code for the permittivities, and pydefect 0.10.1 for the correction", "known_error": "In 34 cases in oxides and halides, of which only three were free holes, it agreed with measurement on whether a carrier traps itself."}, "notes": ["A starting distortion around a single atom was calculated for Sn and Cu, and for no other element.", "Only a few of the crystal's bonds and sites were distorted, so a trap elsewhere isn't ruled out.", "The values leave out spin–orbit coupling.", "The remaining notes are on the crystal's structure and ground state.", "r²SCAN puts Cu's and Ag's filled d levels too high, so such a compound's gap is typically 0.6 to 1.1 eV too narrow, and can close."], "structure": {"cell": {"a": 12.514, "b": 5.706, "c": 5.722, "beta": 116.73}, "sites": [["Cu", "4c", 0.2497, 0, 0.7203], ["Cd", "2a", 0, 0.992, 0], ["Sn", "2b", 0, 0.5105, 0.5], ["Se", "4c", 0.143, 0.2598, 0.8858], ["S", "4c", 0.1374, 0.7453, 0.3945]], "relaxed_in": "r²SCAN", "starting_structure": "a calculated one from the Open Quantum Materials Database"}, "values": {"trapping_energy_eV": 0.0}, "ground_state": {"method": "r²SCAN", "program": "our DFT code", "energy_above_hull_meV_per_atom": 16, "magnetic_order": "none"}, "notes_on_the_results": {"notes": ["The supercell has 48 atoms, and its images lie 10.6 Å apart. In that cell, at one mean-value k-point, away from Γ, VASP relaxed two starting distortions with PBEsol, in which none bound the electron, and then the likeliest of them with r²SCAN. In r²SCAN, at that k-point, the undistorted cell's lowest empty orbital is 28% on S, 27% on Se, 20% on Cu, 19% on Sn and 5% on Cd, counting only what lies within spheres about the atoms, which would miss much of it if it is s-like.", "No self-trapped electron was found. Held on and around one Sn (one with 2 S and 2 Se neighbours), it costs 0.75 eV more than a free electron at the conduction-band bottom, and is on the verge of spreading out. So the trapping energy is given as 0. A large polaron, wider than the cell, isn't ruled out."]}, "run_times": {"this_property": ["Our DFT code, r²SCAN single point (8 atoms, 48 k-points): 10 s on 4 vCPUs (AMD EPYC).", "Our DFT code, r²SCAN DFPT permittivity and Born charges with their ground state (8 atoms, 48 k-points): 2.9 min on 16 vCPUs (AMD EPYC).", "Our DFT code, r²SCAN DFPT Γ-point phonons with their ground state (8 atoms, 48 k-points): 16 min on 16 vCPUs (AMD EPYC).", "pydefect, finite-size charge corrections: 2 s on 4 vCPUs (AMD EPYC)."]}}